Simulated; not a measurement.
{"material": "amorphous SiO₂/largely crystalline HfO₂ with an oxide layer of 75% Dy and 25% Zr", "family": "dipole layers between amorphous silica and largely crystalline hafnia", "design": {"dopant": "Dy", "codopant": "Zr", "share": 25}, "added_cations_1e14_per_cm2": {"Dy": 5.44, "Zr": 1.81}, "method": "Learned potentials made this structure. NEP89 quenched the two films, and PET-MAD relaxed them, and then, with every mass set to 25 u, melted the middle of the stack at 5000 K, held it at 3200 K for 4.5 ps, cooled it to 1400 K in 9 ps and then to 100 K, and relaxed it. r²SCAN in our DFT code at 500 eV (PAW, Γ point, dipole correction) then relaxed it for up to 12 steps, towards 0.12 eV/Å. Atoms tagged 0 stayed where the potentials put them, and those tagged 2 moved as one body. The undoped stacks' and crystalline oxides' values were calculated beforehand in our DFT code, with the same PAW files. A threshold shift is the vacuum step of a blank, which is the same stack with a layer of HfO₂, less this stack's. The learned potential is poor for open 4f shells, so it melted Y in place of Dy, and only the DFT relaxation tells the two apart. There Dy is trivalent, with its 4f electrons held in the core, so their levels are left out of the gap.", "check_against_measurements": "This method missed its check: for six elements, differences between mean shifts were 0.32 V off, where 0.25 was allowed and predicting no change gives 0.44. That supports a large change's direction, and not its size. The other quantities are unchecked. Measured with Dy alone, in other stacks: about −0.25 V from a 1 nm cap, of which an unknown share reached the interface (Van Elshocht et al., Journal of Vacuum Science and Technology B 27, 209, 2009). No measured shift was compared for Zr.", "limits": "There is no silicon channel, gate metal or fixed charge, and the layer was put at the interface by hand. The potentials have no explicit long-range electrostatics. PET-MAD's energies favour large dipoles more than r²SCAN's do, so it probably exaggerates differences between layers. The slab's free faces can set its gap. The melt's height is fixed by an assumed volume for each oxide, which the added thickness mostly repeats.", "note": "This is one small glass. Its step scatters from glass to glass by 0.6 to 1.2 V, depending on the layer, so only the mean of many is a prediction. A state's shares are as our DFT code divides it among the atoms, and another division would give other shares.", "caution": "Some of these results are doubtful; see the notes after them.", "zero_of_the_shifts": "The blank only adds HfO₂ to HfO₂, which should shift nothing, yet its vacuum step lies 0.26 ± 0.05 V from that of the stack with no layer, for an unknown cause. So the zero of these shifts is unsure by about that much, and those from the blank were mostly more negative than the measured ones.", "threshold_shift_of_all_cells_V": {"mean": -0.361, "standard_error": 0.074, "cells": 127, "mean_from_the_stack_with_no_layer": -0.1}, "r2SCAN": {"vacuum_step_hafnia_less_silica_eV": -0.452, "slab_gap_eV": 4.374, "highest_filled_state_shares": {"Si": 0.0, "O": 0.95, "Hf": 0.05, "Dy": 0.0, "Zr": 0.0}, "lowest_empty_state_shares": {"Si": 0.21, "O": 0.6, "Hf": 0.02, "Dy": 0.04, "Zr": 0.13}, "threshold_shift_V": -1.021, "largest_force_left_eV_per_angstrom": 0.082, "dopants": {"Dy": {"effective_coordination_number": 5.5, "oxygen_bond_angstrom": 2.264, "share_of_its_oxygens_on_Si": 0.44, "share_of_its_oxygens_on_Hf": 0.56}, "Zr": {"effective_coordination_number": 3.96, "oxygen_bond_angstrom": 1.994, "share_of_its_oxygens_on_Si": 0.33, "share_of_its_oxygens_on_Hf": 0.67}}, "Si_O_Si_bridges": 40, "oxygens_on_one_Si": 15, "O_O_bonds": 0}, "structure_from_the_learned_potentials": {"cell_angstrom": [10.5, 10.5, 29.0], "elements": "Si Si O O O O O Si O O Si O O O Si O O O Si O O Si Si O O O O Si O O O O Si O Si O Si O Si O O O O O Si O Si Si Si O O Si Si O O O O O O Si O O O O O Si O Si Si O Si O O O O Hf O Hf Hf Hf O O O O O O Hf Hf Hf O O O Hf Hf Hf O O O O O Hf O O O O Hf Hf O O Hf O Hf O O O Hf Hf O O O Hf Hf O O Hf O Hf Hf O Hf O Hf O O O O O O O O O O O O Dy O O O Dy O Zr Dy O O O Dy Dy O O O O O Zr O Dy", "tags": "000111010100000011001001000110110001111011011111100000000101101100010110222122122112112112122112112122221111222212121212121111222122111111112222111111111111111111111", "positions_angstrom": [[7.484, 8.54, 6.089], [7.099, 0.85, 6.078], [1.597, 6.34, 5.747], [5.52, 0.47, 12.032], [5.043, 1.407, 14.529], [5.104, 4.57, 12.06], [4.735, 9.194, 8.756], [2.139, 7.479, 11.146], [6.748, 2.186, 5.212], [8.923, 7.828, 10.492], [2.865, 2.581, 6.214], [6.34, 3.605, 7.322], [8.898, 7.745, 6.136], [1.711, 3.65, 5.778], [1.023, 4.974, 6.389], [5.766, 0.5, 6.978], [10.284, 2.294, 14.326], [7.049, 4.332, 14.463], [5.43, 6.338, 5.853], [4.28, 2.982, 5.574], [6.62, 2.628, 11.109], [6.027, 9.98, 8.228], [9.657, 0.68, 7.908], [9.901, 2.481, 11.366], [5.428, 6.012, 7.468], [2.886, 7.628, 7.704], [1.308, 4.886, 7.991], [6.456, 4.305, 11.166], [1.188, 6.41, 10.29], [9.919, 5.189, 6.197], [6.5, 0.356, 9.555], [3.407, 6.526, 11.53], [6.574, 5.019, 8.105], [10.076, 2.051, 8.702], [5.82, 3.424, 5.781], [1.655, 2.533, 10.043], [5.711, 1.311, 10.655], [3.138, 0.107, 13.16], [3.539, 4.898, 11.633], [6.456, 7.503, 5.423], [4.294, 1.794, 10.016], [10.143, 4.531, 9.804], [7.07, 8.876, 7.637], [2.5, 4.294, 12.734], [5.253, 8.052, 15.348], [6.328, 4.85, 9.661], [9.254, 1.335, 15.221], [4.679, 0.21, 13.407], [8.926, 9.392, 10.503], [3.097, 2.569, 7.814], [2.08, 8.963, 5.618], [1.762, 10.338, 6.448], [2.645, 7.499, 6.099], [8.332, 1.097, 7.098], [2.472, 10.2, 7.892], [7.482, 9.965, 5.278], [10.321, 6.966, 8.148], [2.585, 8.659, 10.114], [4.007, 6.961, 5.41], [0.474, 5.736, 9.046], [1.102, 7.844, 12.285], [2.395, 1.121, 5.694], [9.375, 10.089, 9.12], [3.451, 4.267, 10.105], [0.201, 0.15, 6.778], [9.241, 6.435, 7.026], [7.943, 5.784, 7.718], [0.066, 2.887, 9.998], [3.154, 8.936, 8.626], [8.556, 10.117, 11.837], [3.124, 2.803, 9.442], [5.884, 4.93, 5.125], [5.667, 4.207, 21.858], [5.669, 7.708, 21.852], [8.194, 0.714, 22.052], [0.665, 7.574, 19.618], [8.192, 7.712, 22.049], [4.41, 0.707, 23.436], [2.898, 9.603, 17.686], [9.66, 4.21, 23.448], [2.94, 7.704, 22.043], [5.45, 9.43, 14.201], [1.746, 0.829, 18.122], [0.42, 0.72, 21.854], [2.001, 7.746, 18.109], [6.905, 6.009, 20.252], [4.412, 4.205, 23.441], [8.21, 6.123, 18.468], [5.915, 0.394, 16.31], [5.7, 2.459, 23.815], [9.784, 2.806, 19.321], [0.416, 4.208, 21.864], [9.66, 7.71, 23.436], [5.479, 7.679, 19.717], [0.729, 4.208, 19.722], [3.261, 2.453, 23.87], [6.816, 7.621, 18.188], [6.706, 0.624, 18.228], [0.452, 9.462, 23.798], [2.151, 2.392, 15.521], [1.829, 9.458, 22.331], [0.418, 7.706, 21.854], [2.944, 0.71, 22.045], [3.262, 9.455, 23.856], [1.748, 5.959, 20.279], [0.454, 0.881, 19.698], [5.665, 4.276, 19.674], [6.812, 2.467, 20.176], [8.511, 5.965, 23.869], [9.664, 0.711, 23.439], [5.671, 0.718, 21.856], [1.824, 2.458, 22.344], [4.591, 5.943, 19.005], [5.7, 9.458, 23.803], [7.269, 4.259, 18.356], [7.076, 5.96, 22.341], [2.936, 2.556, 17.453], [8.192, 4.211, 22.061], [4.153, 3.999, 16.464], [3.262, 5.96, 23.867], [7.922, 9.398, 18.369], [7.079, 9.462, 22.34], [1.666, 2.436, 20.294], [4.238, 9.227, 19.349], [8.06, 2.286, 18.372], [4.318, 2.887, 19.111], [4.409, 7.705, 23.431], [1.824, 5.955, 22.343], [8.513, 9.461, 23.867], [8.194, 5.975, 14.76], [0.451, 5.962, 23.815], [7.076, 2.461, 22.346], [1.275, 9.499, 20.133], [6.735, 7.446, 15.011], [1.55, 5.323, 15.573], [9.149, 0.383, 19.019], [4.181, 6.892, 15.404], [1.877, 4.132, 18.088], [9.912, 5.723, 19.401], [4.19, 0.835, 17.408], [8.512, 2.46, 23.875], [5.7, 5.959, 23.808], [0.452, 2.457, 23.818], [2.941, 4.206, 22.058], [3.028, 5.962, 17.036], [6.456, 2.398, 16.581], [9.898, 10.352, 14.974], [7.789, 4.858, 11.848], [1.541, 0.413, 14.558], [8.928, 7.451, 13.6], [5.526, 3.333, 15.22], [8.074, 9.378, 14.044], [7.573, 9.745, 16.32], [4.932, 9.033, 16.64], [8.756, 5.943, 16.578], [9.851, 6.462, 11.954], [8.59, 3.01, 12.908], [9.394, 8.058, 18.719], [7.865, 1.299, 14.331], [9.818, 4.857, 13.684], [6.858, 9.324, 20.173], [9.114, 1.928, 16.692], [1.219, 3.985, 14.357], [2.294, 9.561, 15.891], [5.135, 0.831, 19.703]]}, "structure_after_r2SCAN": {"cell_angstrom": [10.5, 10.5, 29.0], "elements": "Si Si O O O O O Si O O Si O O O Si O O O Si O O Si Si O O O O Si O O O O Si O Si O Si O Si O O O O O Si O Si Si Si O O Si Si O O O O O O Si O O O O O Si O Si Si O Si O O O O Hf O Hf Hf Hf O O O O O O Hf Hf Hf O O O Hf Hf Hf O O O O O Hf O O O O Hf Hf O O Hf O Hf O O O Hf Hf O O O Hf Hf O O Hf O Hf Hf O Hf O Hf O O O O O O O O O O O O Dy O O O Dy O Zr Dy O O O Dy Dy O O O O O Zr O Dy", "tags": "000111010100000011001001000110110001111011011111100000000101101100010110222122122112112112122112112122221111222212121212121111222122111111112222111111111111111111111", "positions_angstrom": [[7.484, 8.54, 6.089], [7.099, 0.85, 6.078], [1.597, 6.34, 5.747], [5.594, 0.418, 11.911], [5.045, 1.316, 14.356], [5.134, 4.546, 12.021], [4.735, 9.194, 8.756], [2.21, 7.478, 11.13], [6.748, 2.186, 5.212], [9.061, 7.732, 10.416], [2.865, 2.581, 6.214], [6.34, 3.605, 7.322], [8.898, 7.745, 6.136], [1.711, 3.65, 5.778], [1.023, 4.974, 6.389], [5.766, 0.5, 6.978], [10.327, 2.21, 14.175], [7.102, 4.239, 14.303], [5.43, 6.338, 5.853], [4.28, 2.982, 5.574], [6.669, 2.638, 11.071], [6.027, 9.98, 8.228], [9.657, 0.68, 7.908], [9.948, 2.419, 11.329], [5.428, 6.012, 7.468], [2.886, 7.628, 7.704], [1.308, 4.886, 7.991], [6.5, 4.313, 11.147], [1.291, 6.41, 10.237], [9.919, 5.189, 6.197], [6.542, 0.39, 9.49], [3.508, 6.545, 11.454], [6.574, 5.019, 8.105], [10.076, 2.051, 8.702], [5.82, 3.424, 5.781], [1.698, 2.538, 10.025], [5.764, 1.327, 10.597], [3.177, 0.01, 12.92], [3.594, 4.916, 11.545], [6.456, 7.503, 5.423], [4.341, 1.824, 9.99], [10.198, 4.536, 9.833], [7.07, 8.876, 7.637], [2.508, 4.296, 12.57], [5.285, 7.98, 15.143], [6.327, 4.865, 9.652], [9.304, 1.218, 15.023], [4.705, 0.125, 13.24], [9.0, 9.289, 10.43], [3.097, 2.569, 7.814], [2.08, 8.963, 5.618], [1.762, 10.338, 6.448], [2.645, 7.499, 6.099], [8.332, 1.097, 7.098], [2.472, 10.2, 7.892], [7.482, 9.965, 5.278], [10.321, 6.966, 8.148], [2.591, 8.689, 10.113], [4.007, 6.961, 5.41], [0.496, 5.748, 9.044], [1.18, 7.782, 12.286], [2.395, 1.121, 5.694], [9.41, 10.041, 9.066], [3.504, 4.301, 10.013], [0.201, 0.15, 6.778], [9.241, 6.435, 7.026], [7.943, 5.784, 7.718], [0.108, 2.88, 9.986], [3.154, 8.936, 8.626], [8.559, 10.021, 11.73], [3.162, 2.817, 9.425], [5.884, 4.93, 5.125], [5.774, 4.151, 21.573], [5.777, 7.651, 21.566], [8.302, 0.657, 21.767], [0.757, 7.512, 19.35], [8.299, 7.656, 21.764], [4.518, 0.651, 23.15], [2.949, 9.546, 17.485], [9.768, 4.153, 23.162], [3.048, 7.648, 21.757], [5.476, 9.341, 14.005], [1.793, 0.781, 17.835], [0.527, 0.664, 21.568], [2.073, 7.677, 17.828], [6.999, 5.956, 19.974], [4.519, 4.149, 23.155], [8.311, 6.078, 18.232], [5.97, 0.318, 16.106], [5.808, 2.403, 23.53], [9.886, 2.747, 19.047], [0.523, 4.151, 21.579], [9.768, 7.654, 23.151], [5.574, 7.628, 19.442], [0.816, 4.155, 19.453], [3.368, 2.397, 23.584], [6.916, 7.566, 17.924], [6.789, 0.55, 17.989], [0.559, 9.406, 23.513], [2.248, 2.322, 15.283], [1.936, 9.402, 22.046], [0.526, 7.65, 21.568], [3.052, 0.654, 21.759], [3.369, 9.399, 23.571], [1.858, 5.901, 19.988], [0.535, 0.836, 19.432], [5.76, 4.229, 19.397], [6.898, 2.41, 19.906], [8.618, 5.909, 23.583], [9.771, 0.655, 23.153], [5.778, 0.661, 21.571], [1.932, 2.401, 22.058], [4.692, 5.892, 18.73], [5.807, 9.402, 23.517], [7.365, 4.208, 18.097], [7.184, 5.904, 22.055], [3.01, 2.489, 17.244], [8.299, 4.154, 21.776], [4.215, 3.944, 16.248], [3.369, 5.904, 23.581], [8.028, 9.338, 18.122], [7.186, 9.406, 22.054], [1.776, 2.382, 20.002], [4.319, 9.173, 19.111], [8.134, 2.23, 18.148], [4.413, 2.836, 18.852], [4.516, 7.648, 23.145], [1.931, 5.898, 22.058], [8.62, 9.404, 23.582], [8.225, 5.9, 14.582], [0.558, 5.906, 23.529], [7.184, 2.405, 22.06], [1.392, 9.446, 19.827], [6.767, 7.366, 14.81], [1.608, 5.267, 15.367], [9.222, 0.326, 18.806], [4.203, 6.832, 15.144], [1.948, 4.077, 17.812], [9.999, 5.676, 19.183], [4.266, 0.765, 17.221], [8.62, 2.404, 23.589], [5.807, 5.902, 23.522], [0.56, 2.401, 23.532], [3.048, 4.15, 21.773], [3.098, 5.9, 16.809], [6.496, 2.333, 16.367], [9.953, 10.244, 14.748], [7.836, 4.875, 11.797], [1.6, 0.341, 14.346], [9.001, 7.376, 13.468], [5.554, 3.252, 15.009], [8.102, 9.276, 13.876], [7.638, 9.676, 16.086], [5.001, 8.945, 16.449], [8.873, 5.863, 16.357], [9.979, 6.362, 11.908], [8.613, 2.971, 12.833], [9.499, 7.992, 18.433], [7.905, 1.216, 14.156], [9.86, 4.772, 13.564], [6.952, 9.264, 19.903], [9.178, 1.807, 16.491], [1.268, 3.896, 14.202], [2.434, 9.525, 15.657], [5.221, 0.773, 19.446]]}, "notes_on_the_results": {"known_limit": "Where our DFT code holds a lanthanide's 4f shell in the core, it uses pslibrary's PAW files with an added f projector. That projector was set by agreement with VASP, so a repeat in VASP isn't wholly independent. "}, "run_times": ["melt and quench of 2 cells with the learned potential PET-MAD, 64 runs (165 atoms): 3,005 to 5,240 s each on 4 vCPUs (AMD EPYC).", "r²SCAN relaxation in our DFT code, 128 runs (165 atoms): 149 to 958 s each on 16 vCPUs (AMD EPYC, Intel Xeon).", "HSE06 single point in our DFT code, 4 runs (165 atoms): 611 to 1,019 s each on 16 vCPUs (AMD EPYC, Intel Xeon)."]}